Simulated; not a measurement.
{"subject": "A step of wet etching: the Si–Si bond of Si(SiH₃)(SnH₃)(OH)–SiH₃, attacked in water by HF, with 3 further water molecules", "context": "The cluster is a free molecule that stands for one site of SiGeSn, with no lattice to hold it. The etchant is met in dilute HF. Clusters and etchants are crossed systematically, so this needn't be a workable etch, and one step's rate isn't a film's etch rate.", "cluster_smiles": "O[Si:1]([SiH3])([SnH3])[SiH3:2]", "etchant_smiles": "[FH:3]", "numbered_atoms": "1 is the centre, 2 leaves it, and 3 or an atom like it attacks. Protons on N, O, S and halogens are free to move, so the names are of the starting forms.", "total_charge": 0, "method": {"search": "A learned potential (OrbMol-v2), with a correction for the solvent that we fitted to DFT, searched at random for the complexes, intermediates and saddles, with protons passing directly or by way of the other molecules. It kept only paths on which the named etchant breaks the named bond, though a water may bind the centre too, and which leave the cluster's other bonds whole. So an attack by another of the molecules, on another bond or on a capping group may be faster. Most of that search ran on a quicker network that we taught to copy the potential, which then refined the lowest. All structures are closed shells, so no path by way of radicals, or of the solid's own electrons and holes, was searched.", "structures_and_vibrations": "B3LYP-D4 in PySCF, in a C-PCM continuum of water with SMD's radii (but at least 2 Å for metals), then converged the lowest candidates, followed each saddle downhill to both its ends by relaxations in short steps, and gave the vibrations, by differences of its forces. Its basis is def2-SVP on H to F, and def2-TZVP on heavier atoms without the main groups' f functions, with diffuse functions on N, chalcogens and halogens. Every structure, vibration and energy here is from DFT or beyond. ", "energies": "Final energies are single points by PySCF, in the def2-TZVPD basis with density fitting, in SMD's continuum of water at 25 °C, with SMD18's radii for Br and I and at least 2 Å for each metal. Elements past Kr have def2's scalar-relativistic core potentials, and there is no other relativity, no spin–orbit coupling and no counterpoise correction. The second continuum is C-PCM, with 1.2 times the van der Waals radii (1.32 Å for H, and at least 2.4 Å for metals) and no surface tensions. The values in a vacuum are on the same structures. There most ions with two or more negative charges don't bind their last electrons, which only the basis holds in. CCSD(T) is a composite estimate of its basis limit in a vacuum, with ωB97M-V's solvation energy added: Hartree–Fock in quadruple zeta, MP2's correlation extrapolated from triple and quadruple zeta (both by PySCF), and Psi4's DLPNO-CCSD(T) less its local MP2 in triple zeta, with its normal cut-offs, but for a tight one on pairs and looser ones on triples. The bases are jun-cc-pV(n+d)Z for H, B to F and Al to Cl, cc-pwCVnZ for the d block, and aug-cc-pwCVnZ less its highest diffuse shell for the heavier p block, with core potentials from Cu on. The d block's outer cores and the heavier p block's d shells are correlated, and other cores are frozen. On 14 small reactions of ours, the local approximation was 0.014 eV (0.6% of their mean size) from canonical CCSD(T) on average, and at most 0.04 eV (3%), and bound every complex a little too weakly.", "charges_and_bond_orders": "Charges, Wiberg's bond orders (both in intrinsic atomic orbitals) and frontier levels are ωB97M-V's in SMD. Atoms are numbered by their lines in that point's own structure, and angles are in degrees.", "free_energies": "A free energy adds to each method's energy the zero-point and thermal terms of a rigid rotor and harmonic oscillator, with Grimme's free-rotor entropy for soft modes, at 1 mol/L. Each state is the lowest arrangement that was found for it, with no symmetry number or entropy of conformers, so values are for one bond. Changes of conformer and of hydrogen bonds, the moves of protons away from an intermediate's centre or within the reactants' and products' complexes, and a metal's uptake of water are all taken to be fast.", "barriers_and_rates": "The barrier is the largest rise in free energy along the path, from the separate reactants, their complex, or any intermediate that is reached before that rise's top. B3LYP-D4, with estimated thermal terms, judges which minima off the path are so reached. But where such a minimum seemed deep enough to raise the barrier, and its way in lay within about 30 kJ/mol of that top, ωB97M-V at 25 °C settles it for all methods. Every method's barrier is along the path that is lowest by ωB97M-V, which needn't be its own lowest. Rates are Eyring's, with no tunnelling or recrossing. The continuum is that of pure water at 25 °C at every temperature, which is a rough stand-in for a hot or concentrated bath, and its own entropy is counted in the energy. Bringing molecules together costs a gas's entropy here, so a barrier from the separate reactants probably grows too fast with temperature, by roughly 15 kJ/mol in 100 K, and these rates give no reliable activation energy."}, "known_errors": "These calculations missed their check against measurements, in every method. On 31 measured rates of molecules in water, ωB97M-V's barriers are 13 kJ/mol (17%) off on average, which is over a hundredfold in rate. It orders 49 of 53 clearly different pairs of molecules' rates rightly, but its differences are about as far off as the measured ones are large. Against 19 etch rates of Si, Ge and their compounds, each taken as one site's barrier, it's 27 kJ/mol (30%) off, and orders only 16 of 21 clear pairs rightly, so it doesn't predict selectivities. Its 22 activation energies are 30 kJ/mol (51%) too low on average. No molecule tested an oxidation, fluoride's attack on Si, or any bond of Si or Ge but Si–O, and nothing tested HfO₂, ZrO₂, a low-k film or any III–V compound but AlN. For Si–Si and Si–H bonds, ωB97M-V's barriers are 4 kJ/mol (5%) off on average against five etch rates of silicon, in baths with no oxidant. In our own tests, three new searches in place of the one, with an earlier and less thorough way of following them up, moved 102 barriers by 4 kJ/mol (6%) on average, 13 of them by over 10, and by at most 26. Converging and vibrating the structures again in a triple-zeta basis on every atom moved 21 smaller cases' barriers by 1.2 kJ/mol (1.4%) on average, and by at most 4. The forces leave out the grid's response. Adding it, on a finer grid, moved 34 structures' free energies by 0.3 kJ/mol on average (0.4% of a typical barrier), and by at most 3.", "separate_reactants": {"about": "The zero of every level is the cluster alone at 1 mol/L, and the etchant together with its waters at 1 mol/L, each in the continuum.", "cluster": {"centre": "Si2", "centre's_charge": 0.45, "centre's_neighbours": [{"atoms": "Si2–Si4", "group": "SiH₃, which leaves", "length_ang": 2.353, "bond_order": 0.96, "charge": 0.36}, {"atoms": "Si2–O1", "group": "OH", "length_ang": 1.682, "bond_order": 0.74, "charge": -0.9, "hydrogen_bonds_accepted": 0, "angle_from_the_leaving_atom": 111}, {"atoms": "Si2–Si3", "group": "SiH₃", "length_ang": 2.345, "bond_order": 0.98, "charge": 0.39, "angle_from_the_leaving_atom": 110}, {"atoms": "Si2–Sn5", "group": "SnH₃", "length_ang": 2.595, "bond_order": 0.92, "charge": 0.49, "angle_from_the_leaving_atom": 109}], "highest_filled_eV": -8.89, "lowest_empty_eV": 0.671}, "etchant_with_its_waters": {"molecules": "HF + 3 H₂O", "highest_filled_eV": -11.694}}, "mechanism": "associative: the centre takes a new group, and the bond breaks afterwards", "lowest_path_found": [{"point": "the reactants' complex", "molecules": "Si₃SnH₁₀O + HF + 3 H₂O", "free_energy_at_25_C_kJ_per_mol": {"ωB97M-V": 24.0, "PBE0-D3(BJ)": 17.8, "r²SCAN-D4": 19.3, "LC-ωPBE-D3(BJ)": 22.0, "ωB97M-V in C-PCM": 27.4}, "energy_without_thermal_terms_by_ωB97M-V_kJ_per_mol": -34.2, "centre": "Si2", "centre's_charge": 0.44, "centre's_neighbours": [{"atoms": "Si2–Si5", "group": "SiH₃, which leaves", "length_ang": 2.353, "bond_order": 0.96, "charge": 0.37}, {"atoms": "Si2–O1", "group": "OH", "length_ang": 1.677, "bond_order": 0.74, "charge": -0.89, "hydrogen_bonds_accepted": 1, "angle_from_the_leaving_atom": 111}, {"atoms": "Si2–Si3", "group": "SiH₃", "length_ang": 2.346, "bond_order": 0.98, "charge": 0.39, "angle_from_the_leaving_atom": 111}, {"atoms": "Si2–Sn4", "group": "SnH₃", "length_ang": 2.597, "bond_order": 0.92, "charge": 0.48, "angle_from_the_leaving_atom": 108}]}, {"point": "saddle 1", "what": "Between the two ends of its descents, Si2–F6 forms, H22 moves from F6 to O8 and H24 moves from O8 to O7.", "unstable_mode_per_cm": "153i", "that_mode_mostly_changes": ["Si2–F6", "F6–H22"], "free_energy_at_25_C_kJ_per_mol": {"ωB97M-V": 59.0, "PBE0-D3(BJ)": 60.5, "r²SCAN-D4": 53.4, "LC-ωPBE-D3(BJ)": 63.4, "ωB97M-V in C-PCM": 65.0}, "energy_without_thermal_terms_by_ωB97M-V_kJ_per_mol": 0.1, "centre": "Si2", "centre's_charge": 0.62, "centre's_neighbours": [{"atoms": "Si2–Si5", "group": "SiH₃, which leaves", "length_ang": 2.343, "bond_order": 0.95, "charge": 0.34}, {"atoms": "Si2–O1", "group": "OH", "length_ang": 1.7, "bond_order": 0.69, "charge": -0.86, "hydrogen_bonds_accepted": 1, "angle_from_the_leaving_atom": 121}, {"atoms": "Si2–Si3", "group": "SiH₃", "length_ang": 2.345, "bond_order": 0.95, "charge": 0.38, "angle_from_the_leaving_atom": 117}, {"atoms": "Si2–Sn4", "group": "SnH₃", "length_ang": 2.678, "bond_order": 0.82, "charge": 0.3, "angle_from_the_leaving_atom": 95}, {"atoms": "Si2–F6", "group": "F", "length_ang": 2.082, "bond_order": 0.21, "charge": -0.64, "hydrogen_bonds_accepted": 1, "angle_from_the_leaving_atom": 89}], "other_changing_bonds": [{"atoms": "F6–H22", "length_ang": 1.372, "bond_order": 0.23}, {"atoms": "O7–H24", "length_ang": 1.432, "bond_order": 0.25}, {"atoms": "O8–H22", "length_ang": 1.055, "bond_order": 0.6}, {"atoms": "O8–H24", "length_ang": 1.064, "bond_order": 0.59}]}, {"point": "intermediate 1", "what": "an adduct", "molecules": "Si₃SnH₁₀OF⁻ + H₃O⁺ + 2 H₂O", "free_energy_at_25_C_kJ_per_mol": {"ωB97M-V": 43.6, "PBE0-D3(BJ)": 45.8, "r²SCAN-D4": 37.6, "LC-ωPBE-D3(BJ)": 59.0, "ωB97M-V in C-PCM": 52.3}, "energy_without_thermal_terms_by_ωB97M-V_kJ_per_mol": -16.4, "centre": "Si2", "centre's_charge": 0.92, "centre's_neighbours": [{"atoms": "Si2–Si5", "group": "SiH₃, which leaves", "length_ang": 2.34, "bond_order": 0.95, "charge": 0.33}, {"atoms": "Si2–O1", "group": "OH", "length_ang": 1.693, "bond_order": 0.68, "charge": -0.86, "hydrogen_bonds_accepted": 1, "angle_from_the_leaving_atom": 119}, {"atoms": "Si2–Si3", "group": "SiH₃", "length_ang": 2.337, "bond_order": 0.95, "charge": 0.35, "angle_from_the_leaving_atom": 118}, {"atoms": "Si2–Sn4", "group": "SnH₃", "length_ang": 3.108, "bond_order": 0.4, "charge": 0.0, "angle_from_the_leaving_atom": 81}, {"atoms": "Si2–F6", "group": "F", "length_ang": 1.72, "bond_order": 0.47, "charge": -0.61, "hydrogen_bonds_accepted": 1, "angle_from_the_leaving_atom": 100}]}, {"point": "saddle 2", "what": "Between the two ends of its descents, Si2–Si5 breaks, H10 moves from O1 to Si5 and H25 moves from O9 to O1.", "unstable_mode_per_cm": "57i", "that_mode_mostly_changes": ["Si2–Si5", "Si5–H10"], "free_energy_at_25_C_kJ_per_mol": {"ωB97M-V": 94.1, "PBE0-D3(BJ)": 98.2, "r²SCAN-D4": 96.5, "LC-ωPBE-D3(BJ)": 111.4, "ωB97M-V in C-PCM": 109.0}, "energy_without_thermal_terms_by_ωB97M-V_kJ_per_mol": 39.4, "centre": "Si2", "centre's_charge": 1.03, "centre's_neighbours": [{"atoms": "Si2–Si5", "group": "SiH₃, which leaves", "length_ang": 3.609, "bond_order": 0.09, "charge": -0.25}, {"atoms": "Si2–O1", "group": "OH", "length_ang": 1.676, "bond_order": 0.69, "charge": -0.88, "hydrogen_bonds_accepted": 1, "angle_from_the_leaving_atom": 65}, {"atoms": "Si2–Si3", "group": "SiH₃", "length_ang": 2.356, "bond_order": 0.94, "charge": 0.34, "angle_from_the_leaving_atom": 78}, {"atoms": "Si2–Sn4", "group": "SnH₃", "length_ang": 2.596, "bond_order": 0.9, "charge": 0.45, "angle_from_the_leaving_atom": 82}, {"atoms": "Si2–F6", "group": "F", "length_ang": 1.642, "bond_order": 0.6, "charge": -0.59, "hydrogen_bonds_accepted": 0, "angle_from_the_leaving_atom": 166}], "other_changing_bonds": [{"atoms": "Si5–H10", "length_ang": 2.334, "bond_order": 0.14}], "other_imaginary_modes_counted_as_real_per_cm": ["110i"]}, {"point": "the products' complex", "molecules": "Si₂SnH₇OF + SiH₄ + 3 H₂O", "free_energy_at_25_C_kJ_per_mol": {"ωB97M-V": -83.2, "PBE0-D3(BJ)": -58.1, "r²SCAN-D4": -70.9, "LC-ωPBE-D3(BJ)": -67.6, "ωB97M-V in C-PCM": -78.8}, "energy_without_thermal_terms_by_ωB97M-V_kJ_per_mol": -132.4, "centre": "Si2", "centre's_charge": 1.05, "centre's_neighbours": [{"atoms": "Si2–Si5", "group": "SiH₄, which leaves", "length_ang": 4.485, "bond_order": 0, "charge": 0.57}, {"atoms": "Si2–O1", "group": "OH", "length_ang": 1.642, "bond_order": 0.8, "charge": -0.9, "hydrogen_bonds_accepted": 1}, {"atoms": "Si2–Si3", "group": "SiH₃", "length_ang": 2.354, "bond_order": 0.94, "charge": 0.35}, {"atoms": "Si2–Sn4", "group": "SnH₃", "length_ang": 2.601, "bond_order": 0.91, "charge": 0.46}, {"atoms": "Si2–F6", "group": "F", "length_ang": 1.644, "bond_order": 0.59, "charge": -0.59, "hydrogen_bonds_accepted": 0}]}], "barrier": {"at_25_C_kJ_per_mol": {"ωB97M-V": 94.1, "PBE0-D3(BJ)": 98.2, "r²SCAN-D4": 96.5, "LC-ωPBE-D3(BJ)": 111.4, "ωB97M-V in C-PCM": 109.0}, "range_over_the_methods_kJ_per_mol": 17.3, "that_range_as_percent_of_ωB97M-V's_barrier": 18, "by_ωB97M-V_it_runs": "from the separate reactants to saddle 2", "its_parts_by_ωB97M-V_kJ_per_mol": {"energy_in_a_vacuum": 78.5, "the_continuum": -39.1, "zero_point_energy": 2.8, "thermal_enthalpy": 0.1, "minus_T_times_entropy": 51.8}, "the_same_rise_by_the_structures'_B3LYP-D4_kJ_per_mol": 110.9}, "rates": [{"celsius": 25, "barrier_by_ωB97M-V_kJ_per_mol": 94.1, "log10_of_the_rate_per_second_with_1_mol_per_L_of_etchant": {"ωB97M-V": -3.7, "PBE0-D3(BJ)": -4.4, "r²SCAN-D4": -4.1, "LC-ωPBE-D3(BJ)": -6.7, "ωB97M-V in C-PCM": -6.3}, "log10_of_the_dilute_rate_constant_from_the_separate_reactants_by_ωB97M-V_L_per_mol_s": -3.7}, {"celsius": 80, "barrier_by_ωB97M-V_kJ_per_mol": 104.1, "log10_of_the_rate_per_second_with_1_mol_per_L_of_etchant": {"ωB97M-V": -2.5, "PBE0-D3(BJ)": -3.1, "r²SCAN-D4": -2.9, "LC-ωPBE-D3(BJ)": -5.1, "ωB97M-V in C-PCM": -4.7}}], "net_reaction": {"about": "That bond's reaction with the neutral reagent, between separate molecules in the continuum with no explicit water, each at 1 mol/L but for water, which is pure. Against eight measured equilibria, ωB97M-V's net reactions are 28 kJ/mol (109%) too favourable for the four in which HF replaces a borate's OH, and 6 (47%) off on average for the rest. Against the NBS tables (Wagman et al., J. Phys. Chem. Ref. Data 11, Suppl. 2, 1982), ωB97M-V in SMD hydrates a lone HF 14 kJ/mol (43%) too weakly, and a water 4 kJ/mol (16%) too strongly, which by itself makes the side with HF too high.", "smiles": "F + O[Si]([SiH3])([SiH3])[SnH3] >> O[Si](F)([SiH3])[SnH3] + [SiH4]", "free_energy_at_25_C_kJ_per_mol": {"ωB97M-V": -132.0, "PBE0-D3(BJ)": -106.6, "r²SCAN-D4": -124.4, "LC-ωPBE-D3(BJ)": -115.4, "CCSD(T)": -123.6, "ωB97M-V in C-PCM": -132.3}, "energy_without_thermal_terms_by_ωB97M-V_kJ_per_mol": -125.0}, "other_saddles_or_held_points": {"about": "These are the structures' own B3LYP-D4 energies, with no thermal terms, above the reactants' complex. None is on the paths above.", "list": [{"between": ["the reactants' complex", "an adduct"], "is_a_saddle": true, "energy_kJ_per_mol": 71.7, "changing_bonds_ang": ["O–H 1.04", "Si–F 2.22", "F–H 1.65", "O–H 1.50"]}, {"between": ["the reactants' complex", "a side reaction's product"], "is_a_saddle": true, "energy_kJ_per_mol": 72.4, "changing_bonds_ang": ["O–H 1.04", "O–H 1.07", "Si–Sn 2.62", "Si–F 2.35", "O–H 1.50", "O–H 1.39"]}, {"between": ["the products' complex", "an adduct"], "is_a_saddle": true, "energy_kJ_per_mol": 110.2, "changing_bonds_ang": ["O–H 1.50", "Si–Si 3.55", "Si–H 2.40", "O–H 1.03"]}, {"between": ["the reactants' complex", "an intermediate with the bond broken and a new group on the centre"], "is_a_saddle": true, "energy_kJ_per_mol": 114.9, "changing_bonds_ang": ["Si–Si 3.40", "O–H 1.05", "O–H 1.48"]}]}, "starts_in_the_search": 8607, "doubts": ["Some of these results are doubtful; see the notes after them."], "series": ["Si(SiH₃)(OH)R–SiH₃, in which what changes is the group R on the centre", "Si(SiH₃)(SnH₃)(OH)–SiH₃ with each etchant"], "structures_ang": {"the separate cluster": ["O 1.414 1.613 0.447", "Si 0.271 0.422 0.126", "Si -1.007 0.221 2.083", "Si -1.113 1.021 -1.680", "Sn 1.419 -1.844 -0.406", "H 2.071 1.806 -0.241", "H -0.157 -0.187 3.232", "H -1.680 1.503 2.425", "H -2.046 -0.820 1.862", "H -1.848 2.286 -1.410", "H -2.104 -0.064 -1.911", "H -0.313 1.202 -2.921", "H 0.260 -3.073 -0.717", "H 2.404 -2.367 0.903", "H 2.428 -1.717 -1.792"], "the reactants' complex": ["O -0.192 0.052 -1.324", "Si -1.141 -0.655 -0.136", "Si -2.980 0.759 0.216", "Sn 0.184 -0.898 2.084", "Si -1.857 -2.792 -0.811", "F 3.605 0.686 0.152", "O 0.297 2.721 -1.050", "O 2.258 -0.951 -1.562", "O 2.067 2.366 0.905", "H 0.719 -0.343 -1.454", "H -3.744 0.980 -1.041", "H -3.879 0.123 1.215", "H -2.544 2.080 0.741", "H -0.705 -1.803 3.244", "H 0.526 0.633 2.798", "H 1.688 -1.694 1.843", "H -0.689 -3.682 -1.048", "H -2.655 -2.729 -2.066", "H -2.700 -3.394 0.257", "H 1.544 2.004 1.642", "H 0.682 3.087 -1.861", "H 0.095 1.775 -1.256", "H 2.285 -1.856 -1.213", "H 2.791 -0.419 -0.930", "H 1.406 2.544 0.172", "H 2.938 1.406 0.484"], "saddle 1": ["O 0.192 1.582 -0.322", "Si 0.894 0.054 -0.571", "Si 2.293 -0.267 -2.425", "Sn 2.750 0.569 1.291", "Si 0.046 -1.859 0.483", "F -0.613 -0.118 -1.996", "O -3.154 0.151 1.138", "O -2.949 -0.072 -1.338", "O -1.198 1.745 2.039", "H -0.500 1.789 -0.971", "H 3.694 -0.564 -2.018", "H 1.838 -1.371 -3.314", "H 2.316 0.986 -3.231", "H 2.139 0.941 2.878", "H 3.908 -0.689 1.610", "H 3.763 1.941 0.945", "H -1.076 -2.547 -0.213", "H -0.404 -1.544 1.867", "H 1.179 -2.822 0.596", "H -3.096 -0.710 1.583", "H -2.422 0.711 1.526", "H -1.937 -0.112 -1.633", "H -3.376 -0.904 -1.609", "H -3.016 0.002 -0.279", "H -0.647 1.350 2.732", "H -0.623 1.759 1.236"], "intermediate 1": ["O 0.078 1.419 -0.645", "Si 0.626 -0.130 -1.054", "Si 2.599 -0.248 -2.301", "Sn 2.562 0.534 1.285", "Si 0.113 -1.922 0.361", "F -0.565 -0.373 -2.271", "O -2.994 0.149 1.313", "O -3.131 -0.339 -1.190", "O -1.087 1.656 1.758", "H -0.556 1.797 -1.278", "H 3.458 -1.319 -1.731", "H 2.366 -0.568 -3.742", "H 3.341 1.039 -2.251", "H 1.670 0.928 2.779", "H 3.853 -0.403 2.067", "H 3.452 2.068 1.182", "H -0.302 -1.473 1.714", "H 1.344 -2.747 0.491", "H -0.974 -2.801 -0.166", "H -2.160 0.801 1.536", "H -3.817 0.608 1.555", "H -2.267 -0.366 -1.651", "H -3.530 -1.211 -1.346", "H -3.031 -0.047 0.297", "H -0.449 1.291 2.397", "H -0.599 1.657 0.891"], "saddle 2": ["O 1.018 0.706 -1.050", "Si 1.329 0.980 0.574", "Si 3.429 0.133 1.227", "Sn -0.677 0.332 2.089", "Si 1.067 -2.496 -0.360", "F 1.412 2.620 0.601", "O -2.282 -1.380 -1.632", "O -2.685 2.634 -0.453", "O -1.402 1.001 -1.966", "H 1.098 -0.298 -1.146", "H 3.246 -1.095 2.039", "H 4.272 -0.172 0.043", "H 4.137 1.145 2.062", "H -1.735 1.678 2.291", "H -1.598 -0.953 1.430", "H -0.142 -0.139 3.651", "H 1.026 -2.989 1.078", "H -0.300 -3.055 -0.776", "H 1.914 -3.613 -0.952", "H -2.560 -1.794 -2.465", "H -2.420 3.553 -0.623", "H -1.542 -1.936 -1.309", "H -1.786 0.052 -1.843", "H -2.468 2.480 0.483", "H -0.443 0.957 -1.640", "H -1.910 1.648 -1.353"], "the products' complex": ["O 1.233 -0.031 -1.218", "Si 2.071 0.457 0.107", "Si 1.441 2.667 0.618", "Sn 1.920 -1.264 2.052", "Si -2.203 0.285 1.457", "F 3.655 0.524 -0.330", "O 0.143 -2.405 -1.344", "O -2.308 -1.306 -1.829", "O -1.086 1.141 -2.195", "H -3.119 -0.865 1.657", "H 1.555 3.540 -0.581", "H 2.311 3.202 1.697", "H 0.032 2.676 1.090", "H 3.487 -1.671 2.627", "H 1.142 -2.711 1.552", "H 1.024 -0.610 3.361", "H -0.943 -0.189 0.844", "H -2.844 1.286 0.571", "H -1.904 0.909 2.770", "H 0.881 -0.977 -1.274", "H 0.163 -2.766 -0.443", "H -0.794 -2.114 -1.494", "H -2.731 -1.615 -2.644", "H -0.204 0.822 -1.896", "H -0.955 1.416 -3.116", "H -1.966 -0.402 -2.039"]}, "notes_on_the_results": {"doubts": ["For saddle 2: a further imaginary mode of 110i cm⁻¹ remained, though it was pushed along that mode and relaxed again."]}, "run_times": ["search by a learned potential (OrbMol-v2) plus a model of solvation (26 atoms): 929 s on 32 vCPUs (AMD EPYC).", "convergence of saddles, with the descents to their ends, by B3LYP-D4 in C-PCM water, in PySCF, 8 runs (26 atoms): 502 to 1,987 s each on 8 vCPUs (AMD EPYC).", "relaxation of the lowest candidates by B3LYP-D4 in C-PCM water, in PySCF, 4 runs (26 atoms): 125 to 702 s each on 8 vCPUs (AMD EPYC, Intel Xeon).", "vibrations by B3LYP-D4 in C-PCM water, in PySCF, 6 runs (15 to 26 atoms): 227 to 1,006 s each on 16 vCPUs (AMD EPYC, Intel Xeon).", "def2-TZVPD single points in PySCF, in four functionals in SMD water, and in ωB97M-V also in C-PCM and a vacuum, 11 runs (2 to 26 atoms): 11 to 881 s each on 4 vCPUs (AMD EPYC).", "search by a learned potential (OrbMol-v2) plus a model of solvation, 3 runs (11 to 15 atoms): 61 to 238 s each on 16 vCPUs (AMD EPYC).", "relaxation of the lowest candidates by B3LYP-D4 in C-PCM water, in PySCF, 5 runs (2 to 15 atoms): 12 to 351 s each on 4 vCPUs (AMD EPYC).", "vibrations by B3LYP-D4 in C-PCM water, in PySCF, 4 runs (2 to 12 atoms): 7 to 258 s each on 4 vCPUs (AMD EPYC, Intel Xeon).", "search by a learned potential (OrbMol-v2) plus a model of solvation, 2 runs (2 to 5 atoms): 11 to 16 s each on 4 vCPUs (AMD EPYC)."]}